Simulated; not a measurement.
{"formula": "AsSe2", "space_group": "C2", "property": "point defect", "of": {"defect": "S on Se's site", "site": ["Se", "4c", 0.2039, 0.3793, 0.3512]}, "method": {"name": "r²SCAN+rVV10 supercell at one k-point, searched from several starting structures in PBEsol, corrected for its size, and set against HSE06's band edges", "program": "VASP 6.6.1, with our DFT code for the band edges and the permittivity, and pydefect 0.10.1 for the correction", "known_error": "This sort of defect wasn't checked systematically, but donors' levels deeper than 0.1 eV were 0.4 eV from measured ones on average, and anion vacancies' 0.6 eV; formation energies were 0.5 eV off for Schottky and Frenkel pairs, nearly all in halides, and a like calculation of neutral oxygen vacancies was 0.8 eV off."}, "notes": ["Charges from +2 to −2 were calculated, in a supercell of 48 atoms whose images lie 9.9 Å apart. There, at one mean-value k-point, away from Γ, VASP relaxed 15 defect structures with PBEsol, and then, with r²SCAN+rVV10, the best at each charge that the defect held. A relaxation stops, often at its first step in the second functional, once it is predicted to gain under 4 meV more in the first or 8 meV in the second, and that gain is counted. One that runs out of steps may have up to 50 meV left. The size correction (after Kumagai and Oba) uses a static permittivity of 7.4 to 18.3 by axis. Of three sites it is on the one that is lowest at a charge of 0, by 0.01 and 0.11 eV in PBEsol. Its other charges were started only there, and on another site its levels may differ. Of the four sites that Se has, only three were calculated.", "An electron that might trap itself beside it wasn't sought. Only the nearest neighbours are listed, so longer bonds may be left out.", "The remaining notes are on the crystal's structure and ground state.", "The gap in r²SCAN+rVV10 is typically 20 to 30% too narrow, by our tests."], "caution": "Some of these results are doubtful; see the notes after them.", "values": {"stable_charges": null, "transition_levels": null, "formation_energy_with_fermi_level_at_valence_band_top_eV": null, "formation_energy_with_fermi_level_in_mid_gap_eV": null}, "structure": {"cell": {"a": 15.449, "b": 4.167, "c": 11.925, "beta": 124.1}, "sites": [["As", "4c", 0.1322, 0, 0.4403], ["As", "4c", 0.1841, 0.9133, 0.059], ["Se", "4c", 0.0333, 0.2789, 0.932], ["Se", "4c", 0.0916, 0.3678, 0.5662], ["Se", "4c", 0.168, 0.7924, 0.8515], ["Se", "4c", 0.2039, 0.3793, 0.3512]], "relaxed_in": "r²SCAN+rVV10", "starting_structure": "a calculated one from the Alexandria database"}, "ground_state": {"method": "r²SCAN+rVV10", "program": "our DFT code", "energy_above_hull_meV_per_atom": 15, "magnetic_order": "none"}, "notes_on_the_results": {"notes": ["The band edges are HSE06's, by our DFT code, 1.8 eV apart. Aligned by the mean electrostatic potential, HSE06's valence-band top lies 0.21 eV below r²SCAN+rVV10's, and its conduction-band bottom 0.29 eV above r²SCAN+rVV10's, whose gap is 1.27 eV with the supercell's settings. Unless it is said below, a deep level stays put while those edges move, so its depth changes by that edge's shift.", "The defect's levels aren't settled, since at a charge of −2 the whole cell rearranged. Started from the same rearrangement, the perfect supercell gains nothing that matters in PBEsol, so the rearrangement is the defect's own, and reaches too far for this cell.", "The study goes on without counting those runs of the defect, so none of the numbers below is settled. That leaves no calculated state at a charge of −2, though one there may be stable. It may lie far lower, so any formation energy below may be far too high, and any charge beyond those that were calculated is a guess. The states that are counted give no level in the gap.", "At a charge of 0, it has 2 As at 2.26 to 2.32 Å, where Se had 2 As at 2.40 to 2.48 Å.", "Formation energy, not settled: 0.05 eV with the Fermi level in mid-gap (0.05 eV at the valence-band top and 0.05 eV at the conduction-band bottom), under the conditions of growth that favour the defect most, with chemical potentials, counted from the elements at 0 K, of −0.08 eV for S and 0.00 eV for Se, in equilibrium with elemental Se and solid As₂SeS₂ from our own calculations. These energies put the crystal 15 meV per atom above its competing phases of other formulas, which is within the functional's error, so it is taken as level with them, which narrows the chemical potentials' range or fixes them.", "At a charge of −2 at least one starting structure didn't settle, or rearranged the whole cell, and is left out.", "These further numbers aren't settled. A state at a charge of −2 isn't counted, since the whole cell rearranged. If it is counted, then by r²SCAN+rVV10's own states, at 0 and −2, (0/−2) lies 0.45 eV below the conduction-band bottom."]}, "run_times": {"this_property": ["Our DFT code, r²SCAN single point, 2 runs (12 atoms): 17 s (36 k-points) and 41 s (120 k-points) on 4 vCPUs (AMD EPYC).", "Our DFT code, r²SCAN single point with band energies (12 atoms, 36 k-points, bands at 84 k-points): 17 s on 16 vCPUs (AMD EPYC).", "Our DFT code, r²SCAN single point with band energies, 4 runs (12 atoms): from 14 s (36 k-points, bands at 15 k-points) to 25 s (81 k-points, bands at 4 k-points) on 4 vCPUs (AMD EPYC), summing to 78 s.", "Our DFT code, HSE06 single point with band energies (12 atoms, 54 k-points, bands at 6 k-points): 4.5 min on 16 vCPUs (AMD EPYC).", "Our DFT code, r²SCAN DFPT Γ-point phonons, permittivity and Born charges with their ground state (12 atoms, 80 k-points, further k-points of its own for the field's response): 1.8 min on 16 vCPUs (AMD EPYC).", "pydefect, finite-size charge corrections, 13 runs: 2 to 3 s each on 4 vCPUs (AMD EPYC), summing to 32 s.", "Its runs, timed or not, include those on the perfect crystal, and any on an element, but not those behind its hull of competing phases."]}}